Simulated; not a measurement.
{"formula": "Eu2I3Br", "space_group": "P3m1", "property": "band gap and magnetic moments under pressure", "method": {"name": "r²SCAN+rVV10, from cells of slightly less and more volume with the shape and atoms relaxed, at 0 K", "program": "dft", "known_error": "In our tests of r²SCAN on nine mostly stiff crystals without moments, the gap's dE/d ln V was on average 1.0 eV from the measured one and its dE/dP 7 meV per GPa, though a soft crystal's error per GPa can be many times that, and those tests say nothing of a magnet's slopes."}, "notes": ["Its molecules, chains or layers are only weakly bound to one another, so the modulus, and any slope per GPa, is rough.", "The slopes leave out spin–orbit coupling, which can change them.", "The remaining notes are on the crystal's structure and ground state.", "r²SCAN can make the volume of a compound of divalent Eu 5% too small.", "r²SCAN puts europium's filled 4f states too high, so the real gap may be much wider than r²SCAN's.", "With spin–orbit coupling a gap in r²SCAN+rVV10 is usually too narrow, so it needn't be nearer the real one than the gap without.", "r²SCAN+rVV10 can choose the wrong magnetic order, or give one to a crystal that really has none."], "caution": "The crystal's structure or ground state is in some doubt; see the notes after the results.", "values": {"gap_slope_with_pressure_meV_per_GPa": -180, "gap_slope_with_log_volume_eV": 2.43, "least_direct_gap_slope_with_log_volume_eV": 2.39, "log_moment_slope_with_log_volume": 0.0, "hydrostatic_bulk_modulus_GPa": 13.5}, "structure": {"cell": {"a": 4.607, "c": 26.904}, "sites": [["Eu", "1a", 0, 0, 0], ["Eu", "1a", 0, 0, 0.262], ["Eu", "1b", "1/3", "2/3", 0.4761], ["Eu", "1b", "1/3", "2/3", 0.7382], ["I", "1a", 0, 0, 0.5451], ["I", "1a", 0, 0, 0.8065], ["I", "1b", "1/3", "2/3", 0.0684], ["I", "1c", "2/3", "1/3", 0.1933], ["I", "1c", "2/3", "1/3", 0.67], ["I", "1c", "2/3", "1/3", 0.9319], ["Br", "1b", "1/3", "2/3", 0.3168], ["Br", "1c", "2/3", "1/3", 0.422]], "relaxed_in": "r²SCAN+rVV10", "starting_structure": "a calculated one from the Open Quantum Materials Database"}, "ground_state": {"method": "r²SCAN+rVV10", "program": "dft", "energy_above_hull_meV_per_atom": 40, "band_gap_eV": 0.94, "band_gap_with_spin_orbit_eV": 0.71, "magnetic_order": "ferromagnetic", "kind_of_order_is_decided_in_this_method": false}, "notes_on_the_results": {"notes": ["With 2% less and more volume (steps of 0.02 in ln V), and the shape and atoms relaxed, in the same magnetic order, the pressure changes by +0.30 and −0.24 GPa, which is a bulk modulus of 13.5 GPa. Each 1% of volume changes a by 0.23% and c by 0.54%.", "The r²SCAN+rVV10 gap changes by −50 meV when squeezed and by +48 meV when stretched, so dE/d ln V is 2.43 eV and dE/dP is −179.6 meV per GPa.", "The least direct gap changes by −49 meV when squeezed and by +47 meV when stretched, so its dE/d ln V is 2.39 eV and its dE/dP is −176.7 meV per GPa.", "The integral of the spin density's size, which is 2.39 μB per atom, changes by 0.00% when squeezed and by −0.01% when stretched, so d ln m/d ln V is 0.00. The net moment doesn't change.", "The remaining notes are on the crystal's structure and ground state.", "The crystal's relaxation moved far from the starting structure.", "The magnetic order is undecided, since the lowest states are too close to rank with confidence."]}, "run_times": {"this_property": ["r²SCAN+rVV10 relaxation in a fixed cell, 7 runs (12 atoms, 144 k-points, spin-polarised): from 25 s (3 steps) to 88 s (4 steps) on 16 vCPUs, summing to 5.9 min.", "r²SCAN+rVV10 single point with band energies, 3 runs (12 atoms, 144 k-points, bands at 26 k-points, spin-polarised): 15 to 18 s each on 16 vCPUs (AMD EPYC), summing to 50 s.", "Together these used 1.8 vCPU-hours."]}}